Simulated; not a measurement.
{"formula": "BaSnF6", "space_group": "R-3", "property": "point defect", "of": {"defect": "Sb on Sn's site"}, "method": {"name": "r²SCAN supercell at one k-point, searched from several starting structures in PBEsol, relaxed in VASP, given its energies by single points in our DFT code, corrected for its size, and set against HSE06's band edges", "program": "VASP 6.6.1 for the supercells' structures, with our DFT code for their energies, our DFT code for the band edges and the permittivity, and pydefect 0.10.1 for the correction", "known_error": "Twenty donors' levels were 0.15 eV from measured ones on average, but the seven deeper than 0.1 eV were 0.4 off and the worst 1.4; formation energies were 0.5 eV off for Schottky and Frenkel pairs, nearly all in halides, and a like calculation of neutral oxygen vacancies was 0.8 eV off. All those tests but the oxygen vacancies' had VASP's energies for the supercells, and not our DFT code's. The cells weren't relaxed again in our DFT code, which would usually change the energies only slightly. A capture's relaxation and emission peak are more sensitive to that."}, "notes": ["Charges from +1 to −1 were calculated, in a supercell of 64 atoms whose images lie 9.9 Å apart. There, at one mean-value k-point, away from Γ, VASP relaxed ten defect structures with PBEsol, and then, with r²SCAN, the best at each charge that the defect held. A relaxation stops, often at its first step in the second functional, once it is predicted to gain under 4 meV more in the first or 8 meV in the second, and that gain is counted. One that runs out of steps may have up to 50 meV left. The size correction (after Kumagai and Oba) uses a static permittivity of 8.5 to 8.6 by axis.", "The remaining notes are on the crystal's structure and ground state.", "The gap of a halide in r²SCAN is typically 25 to 35% too narrow, by our tests."], "caution": "Some of these results are doubtful; see the notes after them.", "structure": {"cell": {"a": 7.407, "c": 7.383}, "sites": [["Ba", "3a", 0, 0, 0], ["Sn", "3b", 0, 0, 0.5], ["F", "18f", 0.0669, 0.2346, 0.6657]], "relaxed_in": "r²SCAN", "starting_structure": "a calculated one from the Materials Project"}, "values": {"host_band_gap_eV": 7.85, "stable_charges": [1, -1], "transition_levels": [{"charges": "+1/-1", "above_valence_band_eV": 5.63, "below_conduction_band_eV": 2.21}], "formation_energy_with_fermi_level_at_valence_band_top_eV": {"+1": -4.76, "0": 1.1, "-1": 6.5}, "formation_energy_with_fermi_level_in_mid_gap_eV": -0.84, "growth_for_these_energies": {"favours_the_defect": "most", "chemical_potentials_from_elements_at_0_K_eV": {"Sb": -1.97, "Sn": -3.35}, "in_equilibrium_with": ["solid BaSbF₇ (structure by analogy)", "solid BaSbF₅ from the Materials Project"]}, "capture_of_a_carrier": {"charge_before": -1, "captures": "hole", "zero_phonon_line_eV": 5.4, "relaxation_energy_eV": 1.85, "mean_phonon_energy_meV": 48, "huang_rhys_factor": 38.6, "classical_barrier_to_nonradiative_capture_eV": 1.71, "emission_peak_if_radiative_eV": 3.55, "emission_width_at_300_K_eV": 0.82}}, "ground_state": {"method": "r²SCAN", "program": "our DFT code", "energy_above_hull_meV_per_atom": 0, "magnetic_order": "none"}, "notes_on_the_results": {"notes": ["Aligned by the mean electrostatic potential, HSE06's valence-band top lies 1.13 eV below r²SCAN's, and its conduction-band bottom 0.34 eV above r²SCAN's, whose gap is 6.38 eV with the supercell's settings. These values leave out spin–orbit coupling, which hardly changes the ground state's gap. Unless it is said below, a deep level stays put while those edges move, so its depth changes by that edge's shift.", "The formation energies and levels are from single points in our DFT code with r²SCAN, at the same k-point, on the structures that VASP relaxed: the perfect cell's and the defect's at charges of +1, 0 and −1. The elements' energies are our DFT code's too, as the chemical potentials are. The structures, the spins, the orbitals that decide which states count and the relaxation that follows a capture are VASP's. So are r²SCAN's own gap and band edges above, and the energy by which the perfect crystal traps a carrier, which therefore compares only roughly with the energies here.", "The level (+1/−1) takes more than one electron at once (negative U), and there the charge 0 lies 0.23 eV higher.", "At a charge of +1, it has 6 F at 1.89 Å, where Sn had 6 F at 1.97 Å. At a charge of −1, it has 6 F at 2.08 to 2.32 Å, where Sn had 6 F at 1.97 Å.", "At a charge of −1 the defect can capture a hole from the valence-band top, which frees 5.40 eV. The atoms then move, by 4.6 amu^½ Å in mass-weighted distance, and give 1.85 eV to phonons, so the emission peaks at 3.55 eV. Of that relaxation, 0.61 eV is the correction for the cell's size, mostly for the ions' polarisation beyond it. The motion and its forces are only those within the cell. By the forces that set off that motion, the phonons' mean energy is 48 meV, and so the Huang–Rhys factor is 39. That makes the band 0.70 eV wide at half its height in the cold, and 0.82 eV at 300 K. The two states' parabolas cross 1.7 eV up, which is the classical barrier to capture without light. Any error in HSE06's gap passes into these energies. This capture is at the level (0/−1), 5.40 eV above the valence-band top and 2.44 eV below the conduction-band bottom. That isn't among the levels above, since the state at a charge of 0 misses being stable by 0.23 eV where it comes nearest. In that state, with one unpaired electron and 36% of the atoms' spin on one Sb, it has 6 F at 2.04 Å, where Sn had 6 F at 1.97 Å. Stiff modes rule the phonons' mean energy, so the Huang–Rhys factor is a lower bound. The hole is taken from its band's edge, though by this method it first traps itself in this crystal, by 1.67 eV, which would lower the zero-phonon line by as much. In our tests in GaN, this method's emission peaks were 0.15 to 0.9 eV too low.", "F₂ is taken as no richer than at 1000 K and 1 bar, and all else is at 0 K. With the Fermi level less than 4.76 eV above the valence-band top, or less than 1.34 eV below the conduction-band bottom, its energy is below zero, so it would form until it had pushed the Fermi level back.", "Only the nearest neighbours are listed, so longer bonds may be left out. HSE06 often makes so wide a gap too narrow, by a few tenths of an eV or, in the widest, by over 2 eV, so levels may lie further from one edge or both than is given, and one just inside the true gap may be missed. The edges' error also passes into the formation energies of charged states, and of those with a shallow or localised carrier."]}, "run_times": {"this_property": ["Our DFT code, r²SCAN single point, 5 runs: from 6 s (8 atoms, 81 k-points) to 37 s (64 atoms, 1 k-point, spin-polarised) on 4 vCPUs, summing to 1.9 min.", "Our DFT code, HSE06 single point (8 atoms, 54 k-points): 15 s on 16 vCPUs (AMD EPYC).", "Our DFT code, r²SCAN single point with band energies (8 atoms, 160 k-points, bands at 4 k-points): 7 s on 4 vCPUs (AMD EPYC).", "Our DFT code, r²SCAN DFPT Γ-point phonons, permittivity and Born charges with their ground state (8 atoms, 81 k-points, further k-points of its own for the field's response): 13 s on 16 vCPUs (AMD EPYC).", "pydefect, finite-size charge corrections, 10 runs: 2 to 3 s each on 4 vCPUs (Intel Xeon), summing to 28 s.", "Its runs, timed or not, include those on the perfect crystal, and any on an element, but not those behind its hull of competing phases."]}}